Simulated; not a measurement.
{"formula": "La3Ni2In3", "space_group": "P-62m", "property": "Bader charges", "method": {"name": "r²SCAN, with Bader's analysis of the density", "program": "our DFT code", "known_error": "In our tests on over 100 crystals, our DFT code's and VASP's mean charges of an element differed by 0.01 e in the median, and by about 0.3 e at most, in perchlorates, where our DFT code's match a calculation with all the electrons."}, "notes": ["A Bader charge is not an oxidation state: in a salt it's usually smaller, and in an alloy it also counts how the atoms share the space.", "Our own script averages the atoms' charges, and gives any maximum of the density on a bond between two like atoms of a non-metal or metalloid to those atoms.", "Electrons between the atoms, as in an electride, count as an atom's unless the density has a maximum there."], "caution": "The crystal's structure or ground state is in some doubt; see the notes after the results.", "structure": {"cell": {"a": 7.733, "c": 3.873}, "sites": [["La", "3f", 0.4211, 0, 0], ["Ni", "2d", "1/3", "2/3", 0.5], ["In", "3g", 0.7678, 0, 0.5]], "relaxed_in": "r²SCAN", "starting_structure": "a guess, made by putting other elements into a known structure and scaling its cell"}, "values": {"mean_charges_e": {"La": 1.28, "Ni": -1.02, "In": -0.6}, "mean_basin_volumes_Å3": {"La": 23.3, "Ni": 21.1, "In": 29.5}}, "ground_state": {"method": "r²SCAN", "program": "our DFT code", "energy_above_hull_meV_per_atom": 96, "magnetic_order": "none"}, "notes_on_the_results": {"notes": ["The remaining notes are on the crystal's structure and ground state.", "Another structure of this formula, one from OQMD in space group C2/m, lies 73 meV per atom below the crystal."]}, "run_times": {"this_property": ["Our DFT code, r²SCAN single point with Bader charges (8 atoms, 637 k-points): 46 s on 4 vCPUs (Intel Xeon)."]}}